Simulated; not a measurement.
{"formula": "CsK3Cd2H8", "space_group": "P-3m1", "property": "spin–orbit splittings at the band edges", "method": {"name": "r²SCAN with spin–orbit coupling", "program": "dft", "known_error": "In our tests on 11 semiconductors with no atom heavier than tellurium, r²SCAN's split-off energies were typically 5% under the measured ones (in Carrier and Wei, arXiv:cond-mat/0403409), while its gaps are usually too narrow, and its spin splittings have had only one test against measurement (Sakano et al., arXiv:1205.3005)."}, "notes": ["The bands, and so the gap, were made self-consistent with spin–orbit coupling, with no atom moved.", "The crystal has an inversion, which with time reversal keeps every level twofold, so no band's spins are split.", "Coordinates of k are in the reciprocal axes of the conventional cell.", "The remaining notes are on the crystal's structure and ground state.", "The gap in r²SCAN is typically 20 to 30% too narrow, by our tests."], "values": {"r²SCAN_gap_without_the_coupling_eV": 3.07, "r²SCAN_gap_with_the_coupling_eV": 3.06, "valence_top_at": "near k = (0.17, 0.01, 0.19)", "conduction_bottom_at": "Γ", "valence_spin_splitting_meV": 0, "valence_spin_splitting_coefficient_α_eV_Å": 0, "conduction_spin_splitting_meV": 0, "conduction_spin_splitting_coefficient_α_eV_Å": 0}, "structure": {"cell": {"a": 6.02, "c": 9.898}, "sites": [["Cs", "1a", 0, 0, 0], ["K", "1b", 0, 0, 0.5], ["K", "2d", "1/3", "2/3", 0.2705], ["Cd", "2d", "1/3", "2/3", 0.7], ["H", "2d", "1/3", "2/3", 0.5187], ["H", "6i", 0.1681, 0.8319, 0.7581]], "relaxed_in": "r²SCAN", "starting_structure": "a calculated one from the Alexandria database"}, "ground_state": {"method": "r²SCAN", "program": "dft", "energy_above_hull_meV_per_atom": 62, "magnetic_order": "none"}, "notes_on_the_results": {"notes": ["Without the coupling, neither edge is a threefold level that lies clear of the other bands, so no split-off energy is given."]}, "run_times": {"this_property": ["r²SCAN+SOC single point with band energies (14 atoms, 36 k-points, with a search for the band edges over many further k-points): 9 s on 16 vCPUs (Intel Xeon)."]}}